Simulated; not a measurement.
{"film": "amorphous InGaZnO₄", "defect": "one added H", "method": "Plane-wave PAW DFT in VASP 6.6.1, with the potentials In_d, Ga_d_GW, Zn, O and H, at 450 eV, in a periodic amorphous cell of about 72 metal atoms, made self-consistent at the one k-point (¼, ¼, ¼). Each run begins with a rough one in PBEsol, which in a charged cell gives a BRMIX warning, as it starts from neutral atoms. Every run is a single point at a structure that r²SCAN relaxed in our DFT code, in a cell that a learned potential had quenched. A defect's structure is a minimum from a search about one site. It needn't be the lowest there, nor its charge the stable one. The cell has one defect for about 100 O, and a uniform background cancels any charge. Its O are matched to the perfect film's by the least movement, which also names any vacant site, and a distance from the defect is from the nearest of that site and its H. r²SCAN and LAK are meta-GGAs, and HSE06 is a screened hybrid. A quadrupole coupling, as NMR sees it, is C_Q = eQV_zz/h, where V_zz is the largest principal value in size of the electric field gradient at the nucleus, with the atoms at rest and no spin. η is that tensor's asymmetry, from 0 to 1, and near 1 the sign of C_Q means little. Q is 2.85783 for ²H, −25.58 for ¹⁷O, 772 for ¹¹⁵In, 107 for ⁷¹Ga and 122 for ⁶⁷Zn, in mb (Pyykkö, Mol. Phys. 116, 1328, 2018), the last good to 8%. The cores are frozen, so their polarisation is left out. The atoms described are any H, any hydroxyl's O, the nearest metal to any H on metal and, where electrons are trapped, the nearby metal or pair of metals whose spheres gain most s electrons in r²SCAN. Beside an H, those must also match the metals that hold the electrons in our DFT code. If that leaves no O or no metal, the most changed one is added, which is that within 4 Å whose 1s level the defect moves most, up or down. In, Ga and Zn count as bonded to O within 2.65, 2.35 and 2.5 Å, and to H within 2.45, 2.2 and 2.25, and H to O within 1.3.", "film's_making": "The film is modelled by 8 cubic, periodic and stoichiometric cells of 168 atoms, with no surface and no hydrogen of their own. A learned potential cooled each from a melt, at 10 K/ps from 1,900 to 700 K, at no pressure. r²SCAN relaxed the cells to zero pressure, though a cube keeps a shear stress of about 1 GPa, and aged them: it put a vacancy (neutral, and +2) or a proton at each O, or a hydride beside each metal atom, relaxed, undid that and relaxed again, and kept any form that was over 0.04 eV lower with no O–O or metal–metal bond. A wider search can still find lower ones. A sputtered or ALD film isn't made so, and its structure may differ.", "known_errors": "Against PySCF's r²SCAN with all electrons in 11 small molecules, the gradients at In, Ga and Zn were on average 10 to 12% too small with the usual potentials, and 2 to 4% with semicore ones, which free the next s and p shells. With either they were about 4% too small at O, and 3% too large at H. In four cells of amorphous InGaZnO₄, semicore potentials raised In's by 10%, Ga's by 9% and Zn's by 4%. No value here is corrected for that. In five defects' cells with the usual potentials, a cutoff of 600 eV or four k-points moved an element's in r²SCAN by under 1% on average. No larger cell was tried, and no second code has repeated a film.", "lab_check": "Against seven measured couplings of Zn, Ga and O in crystalline oxides and hydroxides, r²SCAN's median miss was 20%, which misses our bar of 15%, LAK's 20% and HSE06's 18%. r²SCAN's were 20 to 26% too small at three Ga, 43% at the one Zn, and up to 17% too large at three O. With semicore potentials, which we tried afterwards, its median miss was 18%. We found none at In or H, or in a film.", "series": "Quadrupole couplings: added H atoms in amorphous InGaZnO₄", "cell": {"name": "cell 3, site 119", "atoms_with_no_defect": "In24 Ga24 Zn24 O96", "side_Å": 12.92, "film's_density_g/cm³": 5.84}, "charge": "+1", "hydrogen_is": "a hydroxyl", "atoms_within_4_Å_of_the_defect_or_described_below,_by_their_numbers_in_this_cell,_xyz_in_Å": "H 168: 0.00 0.00 0.00; O 152: -0.39 0.87 -0.21; O 121: 0.38 -2.23 -0.43; Ga 26: 0.16 2.13 1.07; Zn 50: -2.34 0.37 -0.83; O 117: 2.31 -0.31 0.95; O 88: 1.36 -0.22 -2.12; O 89: -2.37 -0.70 0.96; Zn 70: 0.25 1.42 -2.28; O 154: 0.15 -1.55 2.30; Zn 55: 2.60 0.87 -0.54; Ga 47: 2.04 -2.06 0.42; Zn 54: -1.36 -0.27 2.61; O 162: -0.20 1.28 2.68; Ga 37: 0.55 -1.92 -2.22; In 22: -1.24 -2.69 0.87; O 119: 1.88 2.56 0.58; O 109: -1.54 0.73 -2.77; In 14: 1.71 -0.05 2.92; O 146: -0.54 3.22 -1.80; O 123: -0.94 3.60 1.11", "about_this_form": ["The film doesn't go back once this defect is undone, so its changes include a lasting rearrangement."], "nuclei": [{"nucleus": "²H of atom 168", "is": "a hydroxyl's H", "neighbours_(and_how_many_O_each_metal_has)": "nearest O at 0.973 and 2.30 Å; its O has Ga at 1.88 Å (4 O), Zn at 2.10 Å (5 O), Zn at 2.23 Å (5 O)", "C_Q_MHz": {"r²SCAN": 0.274, "LAK": 0.274, "HSE06": 0.275}, "η": {"r²SCAN": 0.05, "LAK": 0.05, "HSE06": 0.05}}, {"nucleus": "¹⁷O of atom 152", "is": "a hydroxyl's O", "neighbours_(and_how_many_O_each_metal_has)": "Ga at 1.88 Å (4 O), Zn at 2.10 Å (5 O), Zn at 2.23 Å (5 O); H at 0.973 Å", "from_the_defect_Å": 0.97, "in_the_perfect_film": "Ga at 1.79 Å (4 O), Zn at 1.90 Å (5 O), Zn at 2.05 Å (5 O)", "moved_from_there_Å": 0.11, "in_the_perfect_film_in_r²SCAN": {"C_Q_MHz": 4.44, "η": 0.93}, "C_Q_MHz": {"r²SCAN": -6.13, "LAK": -6.47, "HSE06": -6.13}, "η": {"r²SCAN": 0.83, "LAK": 0.76, "HSE06": 0.85}}, {"nucleus": "⁷¹Ga of atom 26", "is": "the most changed metal within 4 Å", "neighbours": "O at 1.84, 1.84, 1.86 and 1.88 Å; nearest metal Ga at 2.98 Å", "from_the_defect_Å": 2.39, "in_the_perfect_film": "O at 1.79, 1.86, 1.86 and 1.90 Å; nearest metal Ga at 2.95 Å", "moved_from_there_Å": 0.14, "in_the_perfect_film_in_r²SCAN": {"C_Q_MHz": -14.1, "η": 0.77}, "C_Q_MHz": {"r²SCAN": 13.8, "LAK": 13.8, "HSE06": 14.2}, "η": {"r²SCAN": 0.59, "LAK": 0.62, "HSE06": 0.62}}], "other_atoms_within_4_Å": {"columns": "the atom (and its neighbours), its distance from the defect in Å, C_Q in MHz in the perfect film in r²SCAN, the same here in r²SCAN, LAK and HSE06, and η here in r²SCAN", "rows": ["O 121 (InGa2) 2.30 5.84 5.09 4.72 5.31 0.10", "Zn 50 (5 O) 2.51 40.3 27.6 28.1 27.5 0.29", "O 117 (InGaZn) 2.52 5.25 5.35 5.04 5.52 0.23", "O 88 (InGaZn2) 2.53 -3.24 -3.07 -2.99 -3.13 0.67", "O 89 (In2Zn2) 2.65 -3.34 -2.70 -2.62 -2.86 0.97", "Zn 70 (5 O) 2.70 10.7 -17.7 -18.1 -18.3 0.64", "O 154 (In2Zn2) 2.78 3.11 3.06 2.88 3.19 0.46", "Zn 55 (5 O) 2.80 -31.2 -31.8 -32.5 -33.0 0.16", "Ga 47 (4 O) 2.93 11.0 -11.3 -11.3 -11.6 0.97", "Zn 54 (4 O) 2.95 -14.9 -14.5 -14.8 -15.2 0.65", "O 162 (InGaZn2) 2.98 1.94 -2.79 -2.74 -2.85 0.62", "Ga 37 (4 O) 2.99 21.0 22.2 22.2 23.1 0.48", "In 22 (6 O) 3.08 92 -76 -76 -79 0.80", "O 119 (InGaZn2) 3.23 -2.71 -3.13 -2.98 -3.28 0.39", "O 109 (InZn3) 3.25 2.55 1.69 1.59 1.77 0.72", "In 14 (6 O, was 5 O) 3.39 306 257 256 271 0.33", "O 146 (InGaZn) 3.73 5.49 5.63 5.26 5.81 0.62", "O 123 (InGa2) 3.88 5.50 5.60 5.19 5.87 0.40"]}, "run_times": ["r²SCAN ground state, with core levels and field gradients, in VASP, 2 runs (168 to 169 atoms): 440 to 695 s each on 16 vCPUs (AMD EPYC).", "LAK ground state, with core levels and field gradients, in VASP (169 atoms): 1,074 s on 16 vCPUs (AMD EPYC).", "HSE06 ground state, with core levels and field gradients, in VASP (169 atoms): 4,236 s on 16 vCPUs (Intel Xeon)."]}